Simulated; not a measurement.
{"formula": "Y5Si3", "space_group": "P6_3/mcm", "property": "relaxed structure and ground state", "method": {"name": "BEEF-vdW", "program": "VASP 6.6.1", "in_general": "The crystal is relaxed with density functional theory in VASP, a plane-wave PAW code, using BEEF-vdW, a nonlocal van der Waals functional that was trained on molecules, solids and surfaces, with spin. DFT starts from a learned potential's guess (PET-MAD or PET-OMat) where that lies near the starting structure, and from the starting structure too where the guess goes far. A few collinear magnetic orders are tried wherever a moment survives, and the relaxation keeps the starting symmetry unless such an order lowers it. All this is at 0 K, for perfectly ordered crystals, without zero-point energy, spin–orbit coupling or a Hubbard U. VASP gives the energies, forces and stresses, and our own optimiser moves the atoms and the cell, with the stress corrected for the finite cutoff."}, "structure": {"cell": {"a": 8.447, "c": 6.353}, "sites": [["Y", "4d", "1/3", "2/3", 0], ["Y", "6g", 0.2442, 0, 0.25], ["Si", "6g", 0.6058, 0, 0.25]], "relaxed_in": "BEEF-vdW", "starting_structure": "a calculated one from the Materials Project", "before_relaxation": {"space_group": "P6_3/mcm", "cell": {"a": 8.453, "c": 6.401}, "sites": [["Y", "4d", "1/3", "2/3", 0], ["Y", "6g", 0.2434, 0, 0.25], ["Si", "6g", 0.6061, 0, 0.25]]}}, "values": {"volume_Å3_per_atom": 24.54, "density_g_per_cm3": 4.47, "formation_energy_eV_per_atom": -0.716, "band_gap_eV": 0.0, "magnetic_order": "none"}, "notes_on_the_results": {"notes": ["Relaxed Y₅Si₃: space group P6_3/mcm, 16 atoms in the primitive cell, 24.54 Å³ per atom, 4.47 g/cm³", "Neighbours: Y1 has 6 Si at 3.04 Å and 8 Y (2 at 3.18 and 6 at 3.62 Å). Y2 has 5 Si (2 at 2.91, 1 at 3.06 and 2 at 3.42 Å) and 6 Y (2 at 3.57 and 4 at 3.62 Å). Si has 9 Y at 2.91 to 3.42 Å. The shortest Si–Si distance is 3.65 Å.", "Formation energy: −0.716 eV per atom, from hcp Y (space group P6_3/mmc) and Si (space group Fd-3m).", "Magnetism: no moments. No lower state came from starting with parallel spins.", "Band gap (BEEF-vdW): none, so it is a metal. The density of states at the Fermi level, averaged over about 0.1 eV, is 0.58 per eV per atom."]}, "run_times": {"this_calculation": ["VASP, BEEF-vdW single point, 4 runs (16 atoms): from 43 s (3×3×3 k-mesh, spin-polarised, light settings) to 3.7 min (175 k-points) on 32 vCPUs, summing to 9.4 min.", "The learned potential PET-OMat, finite-difference Hessian to precondition DFT's relaxation (16 atoms): 8 s on 4 vCPUs (AMD EPYC).", "VASP, BEEF-vdW relaxation (16 atoms, 80 k-points, 5 steps): 7.1 min on 32 vCPUs (AMD EPYC).", "VASP, BEEF-vdW single point with band energies (16 atoms, 150 k-points, bands at 64 k-points): 5.7 min on 32 vCPUs (AMD EPYC).", "Together these used 12 vCPU-hours."]}}